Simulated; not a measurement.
{"formula": "CuAl", "space_group": "C2/m", "property": "dilute substitutional solute", "of": {"solute": "P"}, "method": {"name": "r²SCAN supercell, relaxed in a fixed cell and corrected for its strain", "program": "dft", "known_error": "In pure non-magnetic metals, plain r²SCAN missed 22 measured heats of solution by 0.13 eV on average and up to 0.5, 32 changes of volume by 0.6 Å³ and up to 3.8, with transition metals' the worst, and 18 bindings with a vacancy by 0.07 eV and up to 0.2, and all three heats at saturation were 0.3 to 0.7 eV too high; no compound was checked."}, "notes": ["One atom of P took the place of one of Al or Cu in a supercell of 80 atoms that repeats every 10.6 Å, and the atoms were relaxed in the fixed cell. Each of six unlike sites was calculated.", "An element's sites are numbered in the order in which the structure lists them."], "values": {"replaces": "Al", "site": ["Al", "2d", 0, 0.5, 0.5], "heat_of_solution_from_its_element_eV": 0.88, "chemical_potential_of_the_replaced_atom_for_that_heat_from_its_element_eV": -0.26, "heat_of_solution_at_saturation_eV": 2.11, "change_of_volume_Å3_per_solute_atom": -1.2}, "structure": {"cell": {"a": 11.989, "b": 4.064, "c": 6.859, "beta": 124.98}, "sites": [["Cu", "2a", 0, 0, 0], ["Cu", "4i", 0.1088, 0, 0.4455], ["Cu", "4i", 0.2579, 0, 0.2753], ["Al", "2d", 0, 0.5, 0.5], ["Al", "4i", 0.1557, 0, 0.8499], ["Al", "4i", 0.3773, 0, 0.7591]], "relaxed_in": "r²SCAN", "starting_structure": "a measured one from the Crystallography Open Database"}, "ground_state": {"method": "r²SCAN", "program": "dft", "energy_above_hull_meV_per_atom": 0, "magnetic_order": "none"}, "notes_on_the_results": {"notes": ["Its heat of solution on Al1 is 0.88 eV, counted from black P (space group Cmce; measured enthalpies usually start from red P or else from white P, which lies higher). That is for the growth of the host that favours the solute most, with a chemical potential, counted from the element at 0 K, of −0.26 eV for Al, in equilibrium with solid Cu₉Al₄ from the Materials Project. The heat would be 0.99 eV on Al2, 1.13 eV on Al3, 1.41 eV on Cu3, 1.43 eV on Cu1 and 1.59 eV on Cu2, in the growth that favours each. So those differences needn't be site preferences. The P prefers the site of Al1 to that of Cu3 by 0.63 eV where the host is grown poorest in Al, and the site of Al1 to that of Cu3 by 0.43 eV where it is poorest in Cu. At saturation the heat on Al1 is 2.11 eV, with chemical potentials, counted from the elements at 0 K, of −1.23 eV for P and −0.26 eV for Al, in equilibrium with solid Cu₉Al₄ from the Materials Project and solid AlP from the Materials Project. The higher the heat at saturation, the less dissolves.", "With the P on Al1, relaxing moves the nearest atoms: 6 Cu by 0.01 Å inwards on average. The P stays on the site, and as nearest neighbours has 6 Cu at 2.33 to 2.56 Å. By the cell's stress and the host's bulk modulus, each atom of P would shrink the crystal by 1.2 Å³, or 9% of a mean atom's volume. This state has no moments, and no run started with one on the solute.", "On Al2 the P would change the volume by −0.2 Å³, and has 6 Cu at 2.41 to 2.71 Å and 4 Al at 2.87 Å. On Al3 it would change the volume by −0.3 Å³, and has 8 Cu at 2.47 to 2.73 Å and 2 Al at 2.75 to 3.00 Å. On Cu3 it would change the volume by +6.9 Å³, and has 7 Al at 2.30 to 3.21 Å and 4 Cu at 2.41 to 3.00 Å. On Cu1 it would change the volume by +4.7 Å³, and has 4 Cu at 2.52 Å and 6 Al at 2.57 to 2.72 Å.", "No site between the atoms was calculated. Each cell was relaxed again after the P had been pushed 0.3 Å off its place, so that no symmetry could hold it. That gained no more than 0.02 eV. A lower form may still have been missed. Zero-point motion and the entropy of vibrations are left out."]}, "run_times": {"this_property": ["Choice of a supercell: 3 s on 16 vCPUs (AMD EPYC).", "r²SCAN single point (10 atoms, 1,176 k-points): 2.4 min on 4 vCPUs (Intel Xeon 6975P-C).", "r²SCAN single point, 14 runs: from 34 s (10 atoms, 1,176 k-points) to 4.5 min (80 atoms, 147 k-points) on 16 vCPUs (AMD EPYC), summing to 34 min.", "r²SCAN relaxation in a fixed cell, 18 runs (80 atoms, 16 k-points): from 43 s to 2.6 min (both of those: 5 steps) on 16 vCPUs (AMD EPYC), summing to 24 min.", "Together these used 16 vCPU-hours.", "Its runs, timed or not, include those on the perfect crystal, but not any shared ones behind its elements' energies and its competing phases."]}}